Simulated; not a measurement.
{"material": "amorphous Zr₀.₇Ta₀.₃O₂.₁₅ on SiGe₃", "family": "amorphous insulators on silicon, germanium and other cubic channels", "design": {"channel": "SiGe3", "host": "Zr", "guest": "Ta", "share": 0.3, "nitrogen": 0}, "what": "one cell of amorphous Zr₀.₇Ta₀.₃O₂.₁₅", "formula": "Ta10Zr23O71", "method": "Quenched from the melt with the learned potential PET-MAD, which also gave the vibrations, and relaxed with its cell in r²SCAN (our DFT code). The gap with vibrations is from one snapshot, so its difference from the gap at rest is noisy. A gap is at Γ. It passes over one filled level for every 20 anions, and up to as many empty ones that are spread over fewer than ten atoms. The optical permittivity is from r²SCAN in VASP.", "check_against_measurements": {"summary": "This method failed its check, against internal photoemission from one group on 12 channels and photoemission from seven groups on silicon. Between channels, a change in the insulator's conduction edge over the channel's valence edge was 0.68 eV off (root mean square), where 0.5 was allowed and predicting no change gives 0.70. A change of insulator was 0.69 eV off for electrons, against 0.64, and 0.87 for holes, against 0.92. Without silica, both were about twice as far off as predicting no change. Against internal photoemission, the conduction edges of insulators other than silica lay 0.5 eV too low on silicon, on average, and 0.5 eV too high on germanium. Barriers for holes were 0.7 eV too high on average, and Al₂O₃'s and HfO₂'s on silicon 0.9 to 2.3 eV too high. Nine of the alloy channels weren't compared, SiGe among them. The channel's gap, which the barrier for electrons subtracts, is unchecked, as are the density, the permittivity and the bonds.", "properties": {}}, "caveats": ["By our own rule, a cell is partly crystallised if its cations' strongest Bragg peak is over half a perfect crystal's. Glassy ones have 0.15 to 0.4 of it, and some lie between.", "The hybrid's gaps of these glasses can miss those of real films by about 2 eV either way. Silica's is 9.9 eV against a measured 8.9 (Afanas'ev and Stesmans, 2000)."], "quench_ps": 13.8, "partly_crystallised": false, "density_g_cm3": 5.912, "optical_permittivity_zz": 4.327, "gap_ev": {"r2scan": 4.193, "hse06": 5.28, "dielectric_dependent_pbe0": 5.869, "dielectric_dependent_pbe0_with_vibrations": 5.53}, "cations": {"Ta": {"anions_around": 5.6, "median_bond_angstrom": 1.946}, "Zr": {"anions_around": 6.087, "median_bond_angstrom": 2.108}}, "largest_force_left_ev_angstrom": 0.044, "structure_from_learned_potential": {"lattice_angstrom": [[11.229, 0.0, 0.0], [0.0, 11.229, 0.0], [0.0, 0.0, 11.229]], "sites_fractional": [["O", 0.4773, 0.8761, 0.971], ["Ta", 0.9984, 0.4692, 0.0924], ["Zr", 0.2124, 0.0951, 0.357], ["Zr", 0.6254, 0.4854, 0.4691], ["O", 0.3683, 0.6476, 0.0061], ["O", 0.2293, 0.3579, 0.8363], ["O", 0.2045, 0.288, 0.3913], ["Zr", 0.1252, 0.3546, 0.5336], ["Ta", 0.8333, 0.4162, 0.6851], ["Zr", 0.2835, 0.6551, 0.1756], ["O", 0.6314, 0.1786, 0.8507], ["O", 0.4442, 0.769, 0.689], ["Zr", 0.7177, 0.0958, 0.6931], ["Zr", 0.3171, 0.1233, 0.6683], ["O", 0.9722, 0.5439, 0.2433], ["O", 0.8663, 0.0962, 0.0907], ["O", 0.1608, 0.7306, 0.0602], ["O", 0.4546, 0.308, 0.2853], ["Zr", 0.2616, 0.8294, 0.663], ["O", 0.6187, 0.8785, 0.2152], ["Zr", 0.0207, 0.1967, 0.1202], ["Ta", 0.3952, 0.4333, 0.692], ["O", 0.1538, 0.7572, 0.2845], ["O", 0.1096, 0.3485, 0.1722], ["O", 0.8078, 0.7939, 0.0252], ["O", 0.3772, 0.0948, 0.8472], ["O", 0.0227, 0.9096, 0.8784], ["O", 0.0799, 0.9782, 0.4305], ["O", 0.9904, 0.3448, 0.9569], ["Zr", 0.4492, 0.7246, 0.87], ["O", 0.5246, 0.5054, 0.6212], ["O", 0.1683, 0.983, 0.6835], ["Zr", 0.5692, 0.4349, 0.1903], ["O", 0.6222, 0.6841, 0.8904], ["O", 0.5906, 0.3141, 0.486], ["O", 0.1237, 0.1586, 0.9644], ["O", 0.9679, 0.2756, 0.4419], ["Zr", 0.3016, 0.1485, 0.0097], ["O", 0.7035, 0.8318, 0.614], ["O", 0.9647, 0.7374, 0.4113], ["O", 0.417, 0.7596, 0.2232], ["O", 0.5463, 0.0736, 0.2749], ["Zr", 0.8873, 0.4127, 0.3441], ["O", 0.8988, 0.3363, 0.1726], ["O", 0.318, 0.969, 0.303], ["O", 0.2707, 0.9625, 0.0581], ["Ta", 0.1134, 0.6433, 0.4097], ["O", 0.4735, 0.3859, 0.8662], ["O", 0.6814, 0.0033, 0.0164], ["Ta", 0.0755, 0.2769, 0.8283], ["O", 0.2223, 0.5406, 0.3128], ["O", 0.5188, 0.5536, 0.3398], ["Zr", 0.4412, 0.9418, 0.1825], ["O", 0.4651, 0.0887, 0.0635], ["O", 0.0254, 0.9165, 0.1053], ["O", 0.77, 0.2603, 0.6588], ["O", 0.2667, 0.4524, 0.5868], ["O", 0.1655, 0.2245, 0.654], ["O", 0.2538, 0.8116, 0.842], ["Zr", 0.2839, 0.3565, 0.235], ["O", 0.75, 0.4073, 0.8342], ["O", 0.0301, 0.106, 0.2726], ["O", 0.8737, 0.5558, 0.0091], ["O", 0.1545, 0.5169, 0.0378], ["O", 0.5178, 0.8294, 0.447], ["Zr", 0.868, 0.9523, 0.9775], ["Zr", 0.7143, 0.039, 0.2083], ["Zr", 0.5876, 0.7245, 0.3132], ["Zr", 0.015, 0.8839, 0.2914], ["O", 0.8232, 0.5888, 0.6815], ["O", 0.1962, 0.7111, 0.5365], ["Ta", 0.5438, 0.0257, 0.92], ["O", 0.2406, 0.1664, 0.1913], ["O", 0.3488, 0.1387, 0.4797], ["Ta", 0.1548, 0.8693, 0.984], ["O", 0.7574, 0.1646, 0.3351], ["Ta", 0.6217, 0.3392, 0.9254], ["O", 0.377, 0.9584, 0.612], ["O", 0.4202, 0.2678, 0.6703], ["O", 0.0307, 0.5028, 0.4681], ["Ta", 0.5448, 0.8871, 0.5975], ["O", 0.708, 0.6609, 0.4379], ["O", 0.9847, 0.1509, 0.7781], ["Zr", 0.8356, 0.7219, 0.5664], ["O", 0.3296, 0.3159, 0.0521], ["O", 0.5789, 0.9688, 0.7639], ["O", 0.9986, 0.3876, 0.7034], ["O", 0.3854, 0.4946, 0.1526], ["O", 0.9656, 0.8122, 0.6454], ["O", 0.6138, 0.2832, 0.0823], ["Zr", 0.9013, 0.1083, 0.4152], ["O", 0.6673, 0.6406, 0.1696], ["O", 0.8642, 0.0475, 0.5799], ["O", 0.8012, 0.4409, 0.5145], ["Zr", 0.3149, 0.4735, 0.9602], ["Zr", 0.5146, 0.1791, 0.4172], ["Ta", 0.7286, 0.6448, 0.0155], ["O", 0.8465, 0.9499, 0.3084], ["O", 0.5963, 0.0553, 0.5528], ["O", 0.3555, 0.5652, 0.7996], ["O", 0.7121, 0.4297, 0.3009], ["O", 0.6259, 0.4902, 0.0199], ["O", 0.8198, 0.9919, 0.8059], ["Zr", 0.9854, 0.9761, 0.7049]]}, "structure_after_r2scan": {"lattice_angstrom": [[10.991, -0.105, -0.009], [-0.105, 11.559, 0.044], [-0.009, 0.044, 11.153]], "sites_fractional": [["O", 0.4733, 0.872, 0.9527], ["Ta", 0.001, 0.4694, 0.0923], ["Zr", 0.2102, 0.0977, 0.3578], ["Zr", 0.6208, 0.4885, 0.4697], ["O", 0.3712, 0.6437, 0.0062], ["O", 0.2346, 0.3598, 0.832], ["O", 0.2055, 0.2873, 0.3944], ["Zr", 0.1228, 0.3498, 0.5356], ["Ta", 0.8364, 0.4213, 0.6872], ["Zr", 0.28, 0.6492, 0.1724], ["O", 0.6348, 0.1798, 0.8558], ["O", 0.4416, 0.7751, 0.6842], ["Zr", 0.7206, 0.1062, 0.6942], ["Zr", 0.3204, 0.1218, 0.6657], ["O", 0.9809, 0.5403, 0.2446], ["O", 0.8634, 0.0921, 0.0915], ["O", 0.1596, 0.729, 0.0571], ["O", 0.4641, 0.3109, 0.2853], ["Zr", 0.2574, 0.8334, 0.6605], ["O", 0.6114, 0.8782, 0.2126], ["Zr", 0.0046, 0.2068, 0.1147], ["Ta", 0.3931, 0.4259, 0.6953], ["O", 0.1481, 0.7471, 0.2824], ["O", 0.1161, 0.3462, 0.1667], ["O", 0.8092, 0.7889, 0.0089], ["O", 0.3762, 0.0954, 0.8496], ["O", 0.0247, 0.9184, 0.879], ["O", 0.0636, 0.9824, 0.4221], ["O", 0.988, 0.3434, 0.9576], ["Zr", 0.4471, 0.7178, 0.8625], ["O", 0.5263, 0.5002, 0.6261], ["O", 0.1692, 0.9873, 0.6785], ["Zr", 0.5707, 0.4355, 0.1898], ["O", 0.6202, 0.6757, 0.8855], ["O", 0.5945, 0.3193, 0.4876], ["O", 0.1259, 0.1662, 0.9711], ["O", 0.9583, 0.2775, 0.4446], ["Zr", 0.3076, 0.1502, 0.017], ["O", 0.7021, 0.8297, 0.6167], ["O", 0.961, 0.7299, 0.4147], ["O", 0.41, 0.7586, 0.2247], ["O", 0.5311, 0.0642, 0.2799], ["Zr", 0.889, 0.4163, 0.3503], ["O", 0.8955, 0.3425, 0.1739], ["O", 0.2922, 0.9563, 0.3101], ["O", 0.2678, 0.9626, 0.0605], ["Ta", 0.1162, 0.637, 0.4109], ["O", 0.4779, 0.3842, 0.867], ["O", 0.6805, 0.9955, 0.0129], ["Ta", 0.078, 0.2754, 0.8305], ["O", 0.227, 0.5407, 0.3176], ["O", 0.517, 0.5566, 0.3373], ["Zr", 0.424, 0.9387, 0.1948], ["O", 0.4678, 0.0768, 0.0656], ["O", 0.0209, 0.9069, 0.1101], ["O", 0.7729, 0.2683, 0.661], ["O", 0.2672, 0.4489, 0.5853], ["O", 0.1675, 0.2225, 0.6547], ["O", 0.248, 0.8107, 0.8395], ["Zr", 0.2875, 0.3525, 0.2379], ["O", 0.7559, 0.4086, 0.8381], ["O", 0.0335, 0.1325, 0.2727], ["O", 0.881, 0.5586, 0.0097], ["O", 0.1586, 0.518, 0.0373], ["O", 0.5205, 0.8375, 0.4403], ["Zr", 0.8654, 0.9499, 0.9774], ["Zr", 0.7019, 0.0335, 0.2056], ["Zr", 0.5851, 0.7245, 0.312], ["Zr", 0.009, 0.8704, 0.2963], ["O", 0.8334, 0.5907, 0.6895], ["O", 0.197, 0.7105, 0.5365], ["Ta", 0.5392, 0.0185, 0.9164], ["O", 0.2665, 0.1654, 0.2012], ["O", 0.3554, 0.1384, 0.4765], ["Ta", 0.1534, 0.8672, 0.9853], ["O", 0.7411, 0.1566, 0.3373], ["Ta", 0.6262, 0.3343, 0.9273], ["O", 0.3779, 0.9608, 0.6103], ["O", 0.4229, 0.2668, 0.6708], ["O", 0.0321, 0.4982, 0.4706], ["Ta", 0.547, 0.8935, 0.5923], ["O", 0.703, 0.6636, 0.4425], ["O", 0.9857, 0.1523, 0.7803], ["Zr", 0.8348, 0.7202, 0.5723], ["O", 0.3379, 0.3143, 0.0508], ["O", 0.5814, 0.9793, 0.7566], ["O", 0.0031, 0.3859, 0.7057], ["O", 0.3854, 0.4919, 0.1524], ["O", 0.9661, 0.8208, 0.6441], ["O", 0.6166, 0.2845, 0.0862], ["Zr", 0.8989, 0.1087, 0.4071], ["O", 0.6702, 0.6497, 0.1662], ["O", 0.8667, 0.0575, 0.5779], ["O", 0.8007, 0.4517, 0.5177], ["Zr", 0.3221, 0.4712, 0.962], ["Zr", 0.5282, 0.1822, 0.4157], ["Ta", 0.7304, 0.6416, 0.0113], ["O", 0.8438, 0.954, 0.3019], ["O", 0.6025, 0.0589, 0.5493], ["O", 0.359, 0.56, 0.8001], ["O", 0.7136, 0.437, 0.303], ["O", 0.6329, 0.4867, 0.022], ["O", 0.8197, 0.996, 0.8045], ["Zr", 0.9839, 0.9806, 0.7023]]}, "run_times": ["r²SCAN and HSE06 on the channel's crystal in our DFT code (8 atoms): 227 s on 16 vCPUs (AMD EPYC).", "melt, quench and vibrations of the glass with PET-MAD, 6 runs (104 atoms): 2,234 to 3,612 s each on 4 vCPUs (AMD EPYC).", "r²SCAN relaxation of the glass in our DFT code, 6 runs (104 atoms): 154 to 640 s each on 16 vCPUs (AMD EPYC, Intel Xeon).", "levels of the glass in our DFT code, once with HSE06 and twice with dielectric-dependent PBE0, 6 runs (104 atoms): 223 to 588 s each on 16 vCPUs (AMD EPYC, Intel Xeon).", "melt and quench of the insulator on the channel with PET-MAD, 10 runs (230 atoms): 1,165 to 2,558 s each on 16 vCPUs (AMD EPYC).", "r²SCAN relaxation of the stack in our DFT code, 10 runs (230 atoms): 184 to 433 s each on 16 vCPUs (AMD EPYC)."]}